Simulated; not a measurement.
{"formula": "MgAs2", "space_group": "I4_122", "property": "point defect", "of": {"defect": "Ge on As's site"}, "method": {"name": "HSE06 supercell at one k-point, with the atoms held where r²SCAN left them after a search in PBEsol, and corrected for its size", "program": "VASP 6.6.1, with our DFT code for the band gap and the permittivities, and pydefect 0.10.1 for the correction"}, "notes": ["Charges from +3 to −1 were calculated, in a supercell of 48 atoms whose images lie 11.2 Å apart. There, at one mean-value k-point, away from Γ, VASP relaxed 16 defect structures with PBEsol, and then, with r²SCAN, the best at each charge that the defect held. A relaxation stops, often at its first step in the second functional, once it is predicted to gain under 4 meV more in the first or 8 meV in the second, and that gain is counted. One that runs out of steps may have up to 50 meV left. The size correction (after Kumagai and Oba) uses a static permittivity of 12.4 to 14.0 by axis.", "Only the nearest neighbours are listed, so longer bonds may be left out.", "The remaining notes are on the crystal's structure and ground state.", "The gap in r²SCAN is typically 20 to 30% too narrow, by our tests."], "caution": "Some of these results are doubtful; see the notes after them.", "values": {"host_band_gap_eV": 1.49, "stable_charges": [1, 0, -1], "transition_levels": [{"charges": "+1/0", "above_valence_band_eV": 0.51, "below_conduction_band_eV": 0.98}, {"charges": "0/-1", "above_valence_band_eV": 0.62, "below_conduction_band_eV": 0.87}]}, "structure": {"cell": {"a": 7.945, "c": 4.602}, "sites": [["Mg", "4a", 0, 0, 0], ["As", "8f", 0.4432, 0.25, 0.125]], "relaxed_in": "r²SCAN", "starting_structure": "a calculated one from the Alexandria database"}, "ground_state": {"method": "r²SCAN", "program": "our DFT code", "energy_above_hull_meV_per_atom": 46, "magnetic_order": "none"}, "notes_on_the_results": {"notes": ["VASP then ran HSE06 on five of the defect's structures and on the perfect cell, with the atoms held. Those are the states that were stable in r²SCAN or might become so, and the hybrid hasn't tested any other charge. The valence-band top is the perfect cell's highest level, moved by r²SCAN's step from its k-point to the true top, and the gap of 1.5 eV is HSE06's by our DFT code.", "As the Fermi level rises through the gap, the defect's charge goes from +1 to 0, then −1. (+1/0) lies 0.51 eV above the valence-band top and 0.98 eV below the conduction-band bottom. (0/−1) lies 0.62 eV above the valence-band top and 0.87 eV below the conduction-band bottom.", "Counting from the valence-band top, the study from r²SCAN's energies, in the same gap, has (+1/0) at 0.40 eV; (0/−1) at 0.62 eV.", "At a charge of −1, it has 2 As at 2.51 Å and 2 Mg at 2.63 Å, where As had 2 As at 2.46 Å and 2 Mg at 2.67 Å. At a charge of 0, with one unpaired electron and 52% of the atoms' spin on one Ge, it has 2 As at 2.48 Å and 2 Mg at 2.69 to 2.85 Å, where As had 2 As at 2.46 Å and 2 Mg at 2.67 Å. At a charge of +1, it has 2 As at 2.42 Å and 1 Mg at 2.65 Å, where As had 2 As at 2.46 Å and 2 Mg at 2.67 Å (of which 1 Mg is now 3.75 Å away), and lies 0.8 Å off the site.", "The charge 0 is stable by only 0.05 eV, which is within this method's error, so it may not be stable at all.", "The remaining notes are on the crystal's structure and ground state.", "Only estimates put some other structures of this formula higher, so one may still be lower. They rest on stored DFT results in our DFT code's r²SCAN+rVV10, shifted by a fit to the scale of our DFT code's r²SCAN. Only the shift depends on structures that a learned potential relaxed."], "on_the_method": {"known_error": "Only two deep acceptors' levels were checked, which were 0.06 and 0.13 eV deeper than measured."}}, "run_times": {"this_property": ["Our DFT code, r²SCAN single point (6 atoms, 81 k-points): 4 s on 4 vCPUs (AMD EPYC 9R45).", "Our DFT code, HSE06 single point with band energies (6 atoms, 6×6×6 k-mesh, bands at 2 k-points): 69 s on 16 vCPUs (Intel Xeon).", "Our DFT code, r²SCAN single point with band energies (6 atoms, 192 k-points, bands at 4 k-points): 9 s on 4 vCPUs (Intel Xeon 6975P-C).", "Our DFT code, r²SCAN DFPT Γ-point phonons, permittivity and Born charges with their ground state (6 atoms, 160 k-points, 640-point k-mesh for the density and further k-points of its own for the field's response): 35 s on 16 vCPUs (AMD EPYC).", "pydefect, finite-size charge corrections, 21 runs: 2 to 3 s each on 4 vCPUs (AMD EPYC), summing to 46 s.", "Its runs, timed or not, include those on the perfect crystal, and the semilocal search for the defect's structures."]}}